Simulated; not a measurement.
{"formula": "KRa2Ni2F9", "space_group": "R3m", "property": "effective masses", "method": {"name": "r²SCAN+U without spin–orbit coupling or phonons, as the bare bands' conductivity masses, averaged over each edge's carriers at 300 K", "program": "The DFT code and BoltzTraP2 26.3.1"}, "notes": ["A carrier's mass is the harmonic mean over directions.", "The distance to the next band is the least at one k-point, among the states within 0.1 eV of the edge.", "A density-of-states mass is that of one band with both spins which would hold as many carriers.", "Spin–orbit coupling on its heavy atoms can change the masses markedly.", "The moments are held in their order, which a real crystal may have lost at 300 K. Another order, even of nearly the same energy, can halve or double a heavy mass.", "Values are capped at 50 mₑ. A heavier mass is only rough, and the interpolation's noise can make it far too light.", "These masses can depend strongly on the U, and with the same U two codes differed by a quarter in one of our tests. Real carriers in such a crystal may hop as small polarons, which are left out.", "Coordinates of k are in the reciprocal axes of the conventional cell.", "The remaining notes are on the crystal's structure and ground state.", "Nearly all the compounds of Ra from which the hull is built are copies of like elements' compounds, so a missing competing phase is likelier than usual.", "In our tests on five chlorides and bromides, the gap in r²SCAN with a U was up to 1.5 eV too narrow. We have tested no fluoride, whose gap may be several eV too narrow.", "r²SCAN+U can choose the wrong magnetic order, or give one to a crystal that really has none."], "caution": "Some of these results are doubtful; see the notes after them.", "structure": {"cell": {"a": 5.825, "c": 21.244}, "sites": [["K", "3a", 0, 0, 0], ["Ra", "3a", 0, 0, 0.213], ["Ra", "3a", 0, 0, 0.4189], ["Ni", "3a", 0, 0, 0.6042], ["Ni", "3a", 0, 0, 0.8213], ["F", "9b", 0.1658, 0.8342, 0.3169], ["F", "9b", 0.1644, 0.8356, 0.5438], ["F", "9b", 0.1665, 0.8335, 0.7734]], "relaxed_in": "r²SCAN+U (U = 2.4 eV on Ni)", "starting_structure": "a guess, made by putting other elements into another crystal's structure, with its cell estimated from like compounds, by learned potentials and a fit to DFT's volumes"}, "values": {"electron_mass_mₑ": 10, "electron_masses_by_direction_mₑ": {"in the ab plane": 6.8, "along c": "over 50"}, "electron_density_of_states_mass_mₑ": 11, "effective_density_of_conduction_states_at_300_K_per_cm3": 9.3e+20, "conduction_bottom_at": "zone-boundary point k = (0.5, 0, 0.5)", "distance_to_the_next_conduction_band_of_its_spin_eV": 0.06, "distance_to_the_conduction_bottom_of_the_other_spin_eV": 0.07, "hole_mass_mₑ": "over 50", "hole_masses_by_direction_mₑ": {"in the ab plane": "over 50", "along c": "over 50"}, "hole_density_of_states_mass_mₑ": 30, "effective_density_of_valence_states_at_300_K_per_cm3": 4e+21, "valence_top_at": "Γ", "distance_to_the_next_valence_band_of_its_spin_eV": 0.0, "distance_to_the_valence_top_of_the_other_spin_eV": 0.07}, "ground_state": {"method": "r²SCAN+U", "program": "dft", "energy_above_hull_meV_per_atom": 12, "magnetic_order": "ferrimagnetic"}, "notes_on_the_results": {"notes": ["Electrons, whose edge lies at the zone-boundary point k = (0.5, 0, 0.5): 6.83 mₑ in the ab plane and 420 along c, with a harmonic mean of 10.2. Their density-of-states mass, that of one band with both spins which would hold as many carriers as all their valleys do, is 11.1 mₑ. At the edge's own wavevector, the next band of its spin lies 0.22 eV higher. Among the states within 0.1 eV of the edge, that vertical distance falls to about 0.06 eV. The other spin's edge lies about 0.07 eV higher.", "Holes, whose edge lies at Γ: 93 mₑ in the ab plane and 91 along c, with a harmonic mean of 92. Their density-of-states mass, that of one band with both spins which would hold as many carriers as all their valleys do, is 29.5 mₑ. At the edge's own wavevector, the next band of its spin lies 0.06 eV lower. Among the states within 0.1 eV of the edge, that vertical distance falls to zero. The other spin's edge lies about 0.07 eV lower.", "The remaining notes are on the crystal's structure and ground state.", "Its opposed Ni moments are equal, as in an antiferromagnet, and it counts as ferrimagnetic only because no symmetry relates their sites."], "on_the_method": {"known_error": "We have no test on magnets or on bands as narrow as its electrons' and holes', whose masses depend strongly on the functional and the U, and whose real carriers often hop as small polarons."}}, "run_times": {"this_property": ["r²SCAN+U single point with band energies, 4 runs (14 atoms, 196 k-points, spin-polarised): from 54 s (bands at 32 k-points) to 3.3 min (bands at 320 k-points) on 16 vCPUs (Intel Xeon), summing to 7.1 min.", "r²SCAN+U single point with band energies (14 atoms, 196 k-points, bands at 1 k-point, spin-polarised): 1.9 min on 4 vCPUs (Intel Xeon).", "BoltzTraP2, band interpolation and Boltzmann transport (14 atoms, 14 bands, 167 irreducible k-points): 6 s on 4 vCPUs (AMD EPYC).", "Together these used 2.0 vCPU-hours."]}}